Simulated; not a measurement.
{"formula": "Ta4Ni3Te16", "space_group": "C2/m", "property": "relaxed structure and formation energy", "method": {"name": "r²SCAN+rVV10", "program": "dft", "known_error": "On layered crystals in our tests, it missed measured formation enthalpies by 0.08 eV per atom and volumes by 1.9% on average. Its competing phases and elements may have used any of our builds. Put on one zero, their energies agreed within 0.13 meV per atom in nine of ten, but about one magnetic run in fifty ended in another state."}, "notes": ["The values with spin–orbit coupling rest on a further run, with no atom moved. All the others leave it out.", "The hull is built from a list of measured and predicted phases of these elements, in the same method. Most of those were relaxed by a learned potential and then loosely by DFT, which in a few left the potential's cell as it was.", "In our tests the cohesive energies of 22 transition metals missed by 0.4 eV per atom on average, and a compound carries its elements' errors in proportion.", "The states at the Fermi level are averaged over about 0.1 eV.", "A label such as Ni1 counts that element's sites, in the structure's order.", "The formation energy is relative to ferromagnetic fcc Ni, bcc Ta and trigonal Te.", "Our list of phases has no other structure of this formula, so none was compared."], "values": {"formation_energy_eV_per_atom": -0.328, "energy_above_hull_meV_per_atom": 17, "cohesive_energy_eV_per_atom": 4.16, "band_gap_eV": 0.0, "states_at_fermi_level_per_eV_per_atom": 0.22, "unenhanced_sommerfeld_coefficient_mJ_per_K2_per_mol_of_atoms": 0.52, "density_g_per_cm3": 8.0, "volume_Å3_per_atom": 26.53, "magnetic_order": "none", "formation_energy_with_spin_orbit_eV_per_atom": -0.326, "band_gap_with_spin_orbit_eV": 0.0, "states_at_fermi_level_with_spin_orbit_per_eV_per_atom": 0.22, "dimensions_of_bonding": 2, "is_polar": false, "nearest_neighbours_Å": {"Ni–Te": 2.54, "Ta–Te": 2.66}, "neighbours": {"Ni1": "6 Te (4 at 2.54 and 2 at 2.67 Å) [NiTe₆ octahedron, angles 86 to 94°]", "Ni2": "6 Te (5 at 2.57 to 2.60 and 1 at 3.33 Å) and 2 Ta at 2.93 Å [NiTe₆ octahedron, uneven bonds, angles 73 to 116°]", "Ta1": "6 Te at 2.66 to 2.92 Å and 2 Ni at 2.93 Å [TaTe₆ octahedron, angles 76 to 108°; 1 more Te at 3.86 Å]", "Ta2": "8 Te at 2.82 to 2.96 Å", "Te1": "2 Ta at 2.83 Å (82° apart) and 2 Te at 3.29 Å", "Te2": "1 Ni at 2.58 Å and 2 Ta at 2.74 Å", "Te3": "1 Ni at 2.67 Å, 2 Ta at 2.83 Å and 1 Te at 2.93 Å", "Te4": "2 Ta at 2.82 Å, 1 Te at 2.93 Å and 1 Ni at 3.33 Å", "Te5 and Te8": "2 Ni at 2.54 to 2.57 Å and 1 Ta at 2.66 to 2.96 Å", "Te6": "3 Ta (2 at 2.83 and 1 at 2.92 Å)", "Te7": "2 Ni at 2.60 Å (91° apart), 1 Ta at 2.94 Å and 3 Te (2 at 3.29 and 1 at 3.37 Å)"}, "shortest_distances_of_other_pairs_Å": {"Ni–Ni": 3.71, "Ta–Ta": 3.71}, "lowest_mixture_of_other_formulas": [{"formula": "TaNiTe5", "space_group": "Cmcm", "share_of_atoms": 0.761, "formation_energy_eV_per_atom": -0.324, "structure_is_from": "the Materials Project"}, {"formula": "Ta2NiTe5", "space_group": "Cmcm", "share_of_atoms": 0.174, "formation_energy_eV_per_atom": -0.403, "structure_is_by_analogy": true}, {"formula": "TaTe2", "space_group": "C2/m", "share_of_atoms": 0.065, "formation_energy_eV_per_atom": -0.428, "structure_is_from": "the Materials Project"}], "energy_above_that_mixture_meV_per_atom": 17}, "structure": {"cell": {"a": 21.244, "b": 3.705, "c": 17.719, "beta": 118.95}, "sites": [["Ni", "2a", 0, 0, 0], ["Ni", "4i", 0.166, 0, 0.6794], ["Ta", "4i", 0.2967, 0, 0.4212], ["Ta", "4i", 0.4192, 0, 0.1483], ["Te", "4i", 0.0201, 0, 0.2643], ["Te", "4i", 0.0946, 0, 0.5134], ["Te", "4i", 0.1207, 0, 0.9879], ["Te", "4i", 0.1899, 0, 0.8795], ["Te", "4i", 0.2397, 0, 0.2504], ["Te", "4i", 0.3091, 0, 0.5927], ["Te", "4i", 0.417, 0, 0.3132], ["Te", "4i", 0.4584, 0, 0.8879]], "relaxed_in": "r²SCAN+rVV10", "before_relaxation": {"source": "a guess, made by putting other elements into another crystal's structure, and relaxing or resizing it with learned potentials", "space_group": "C2/m", "cell": {"a": 21.544, "b": 3.747, "c": 17.699, "beta": 116.04}, "sites": [["Ni", "2a", 0, 0, 0], ["Ni", "4i", 0.1716, 0, 0.6906], ["Ta", "4i", 0.2894, 0, 0.4173], ["Ta", "4i", 0.4173, 0, 0.1455], ["Te", "4i", 0.0135, 0, 0.2584], ["Te", "4i", 0.1061, 0, 0.5279], ["Te", "4i", 0.1195, 0, 0.9876], ["Te", "4i", 0.1857, 0, 0.869], ["Te", "4i", 0.2369, 0, 0.2503], ["Te", "4i", 0.3126, 0, 0.5938], ["Te", "4i", 0.4144, 0, 0.3098], ["Te", "4i", 0.4613, 0, 0.8906]]}}, "notes_on_the_results": {"notes": ["DFT reaches this structure both by itself and after a learned potential has taken the relaxation's first steps. No distortion of lower symmetry was looked for, except any that an order of spins or orbitals brings, so the crystal may be unstable against one.", "Through its 6 Te, each Ni shares edges with 2 Ni and 4 Ta. Through its 6 Te, Ta1 shares edges with 2 Ni and 4 Ta. Through its 8 Te, Ta2 shares faces with 2 Ta, and edges with 4 Ni.", "The strongest bonds, judged by their lengths, form layers, and the shortest contact between those is Te–Te at 3.76 Å.", "No lower state came from starting with parallel or opposed spins. The first, coarse run had moments, which died in the relaxation."]}, "run_times": {"relaxation_and_ground_state": ["The learned potential PET-OMat, first guess at the structure, which DFT may not use (23 atoms): 7 s on 4 vCPUs (AMD EPYC).", "r²SCAN+rVV10 single point, 15 runs: from 13 s (23 atoms, 60 k-points, light settings) to 1.7 min (46 atoms, 40 k-points, spin-polarised, light settings) on 16 vCPUs, summing to 10 min.", "r²SCAN+rVV10 relaxation, 5 runs (23 atoms): from 35 s (180 k-points, 6 steps) to 2.8 min (60 k-points, spin-polarised, 14 steps) on 16 vCPUs, summing to 8.3 min.", "r²SCAN+rVV10 single point with band energies (23 atoms, 90 k-points, bands at 131 k-points): 47 s on 16 vCPUs (Intel Xeon).", "r²SCAN+rVV10 single point with density of states (23 atoms, 45 k-points, 360-point k-mesh for the density of states): 30 s on 16 vCPUs (Intel Xeon).", "r²SCAN+rVV10+SOC single point with density of states (23 atoms, 45 k-points, 360-point k-mesh for the density of states): 66 s on 16 vCPUs (AMD EPYC).", "Together these used 5.5 vCPU-hours."]}}